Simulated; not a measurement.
{"formula": "Zr2TiNi2Pd2As4", "space_group": "Pm", "property": "electric field gradients and quadrupole couplings", "method": {"name": "r²SCAN", "program": "our DFT code", "known_error": "In our tests on 74 crystals, 83 quadrupole couplings of various elements lay typically 10% from the measured ones, and within 25% four times in five, though small ones can be far off."}, "notes": ["The gradients are for atoms at rest. Vzz is the tensor's principal value of largest size. A coupling is the size of eQVzz/h, for the isotope's tabulated quadrupole moment Q (Stone, IAEA, INDC(NDS)-0833, 2021). A site's number counts its element's sites in the structure's order."], "caution": "Some of these results are doubtful; see the notes after them.", "values": {"sites": {"Zr1": {"Vzz_1e21_V_per_m2": -3.55, "asymmetry": 0.36, "isotope": "91Zr", "quadrupole_coupling_size_MHz": 15.1, "highest_NQR_line_MHz": 4.42}, "Zr2": {"Vzz_1e21_V_per_m2": -5.91, "asymmetry": 0.83, "isotope": "91Zr", "quadrupole_coupling_size_MHz": 25.2, "highest_NQR_line_MHz": 6.84}, "Ti": {"Vzz_1e21_V_per_m2": -2.2, "asymmetry": 0.55, "isotope": "49Ti", "quadrupole_coupling_size_MHz": 13.1, "highest_NQR_line_MHz": 2.73}, "Ni1": {"Vzz_1e21_V_per_m2": 1.09, "asymmetry": 0.46, "isotope": "61Ni", "quadrupole_coupling_size_MHz": 4.29, "highest_NQR_line_MHz": 2.22}, "Ni2": {"Vzz_1e21_V_per_m2": -1.37, "asymmetry": 0.49, "isotope": "61Ni", "quadrupole_coupling_size_MHz": 5.38, "highest_NQR_line_MHz": 2.8}, "Pd1": {"Vzz_1e21_V_per_m2": null}, "Pd2": {"Vzz_1e21_V_per_m2": null}, "As1": {"Vzz_1e21_V_per_m2": 14.9, "asymmetry": 0.83, "Vzz_axis": "at 45° to its shortest bond (to Ni)", "isotope": "75As", "quadrupole_coupling_size_MHz": 112, "highest_NQR_line_MHz": 62.0}, "As2": {"Vzz_1e21_V_per_m2": -0.85, "asymmetry": 0.82, "Vzz_axis": "along b", "isotope": "75As", "quadrupole_coupling_size_MHz": 6.42, "highest_NQR_line_MHz": 3.55}, "As3": {"Vzz_1e21_V_per_m2": 3.48, "asymmetry": 0.11, "Vzz_axis": "towards a neighbouring Pd", "isotope": "75As", "quadrupole_coupling_size_MHz": 26.2, "highest_NQR_line_MHz": 13.1}, "As4": {"Vzz_1e21_V_per_m2": 10.5, "asymmetry": 0.56, "Vzz_axis": "towards a neighbouring Pd", "isotope": "75As", "quadrupole_coupling_size_MHz": 79.1, "highest_NQR_line_MHz": 41.6}}}, "structure": {"cell": {"a": 6.428, "b": 3.827, "c": 7.376, "beta": 90.11}, "sites": [["Zr", "1a", 0, 0, 0], ["Zr", "1b", 0.0692, 0.5, 0.6217], ["Ti", "1a", 0.507, 0, 0.1419], ["Ni", "1a", 0.3971, 0, 0.7591], ["Ni", "1a", 0.908, 0, 0.3698], ["Pd", "1b", 0.1748, 0.5, 0.253], ["Pd", "1b", 0.6857, 0.5, 0.8793], ["As", "1a", 0.3207, 0, 0.4461], ["As", "1a", 0.7695, 0, 0.6695], ["As", "1b", 0.3005, 0.5, 0.9326], ["As", "1b", 0.7664, 0.5, 0.2234]], "relaxed_in": "r²SCAN", "starting_structure": "a calculated one from the Open Quantum Materials Database"}, "ground_state": {"method": "r²SCAN", "program": "our DFT code", "energy_above_hull_meV_per_atom": 42, "magnetic_order": "none"}, "notes_on_the_results": {"notes": ["In 10²¹ V/m², Vzz comes out as +2.77 (asymmetry 0.04) at Pd1 and −2.19 (asymmetry 0.99) at Pd2. That isn't given as a value, since it's what is left of large parts that cancel, on which our codes have disagreed.", "By Löwdin's projections, As1's p orbital along the axis of Vzz holds 1.17 electrons, and the two across it 1.32 each on average; As3's p orbital along the axis of Vzz holds 1.31 electrons, and the two across it 1.32 each on average; As4's p orbital along the axis of Vzz holds 1.22 electrons, and the two across it 1.32 each on average. These counts move charge from anions to cations, so they compare only between sites with like neighbours, and to about 0.03 electron. In our tests an imbalance of under 0.2 electron followed the gradient poorly.", "The gradient at Ni1 and Ni2 is less sure than the known error says. In our repeats of gradients over 0.3 × 10²¹ V/m² that passed our other checks, our DFT code's and VASP's sizes differed by over a quarter at 17 of 48 sites of Ni and 12 of 44 of Ir, against 4% of all others.", "At Zr1, Zr2, Ti, Ni1 and Ni2, a coarser mesh of k-points may change the gradient by up to a quarter, or by 0.04 × 10²¹ V/m² where it is small.", "Where the asymmetry is near 1, Vzz's sign and axis say little."]}, "run_times": {"this_property": ["Our DFT code, r²SCAN single point with electric field gradients, 2 runs (11 atoms): 45 s (480 k-points) and 64 s (1,008 k-points) on 16 vCPUs (Intel Xeon).", "Our DFT code, r²SCAN single point (11 atoms, 480 k-points): 60 s on 16 vCPUs (Intel Xeon).", "Together these used 45 vCPU-minutes."]}}